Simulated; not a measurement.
{"formula": "Cu2MgO3", "space_group": "Pmmn", "property": "effective masses", "method": {"name": "r²SCAN without spin–orbit coupling or phonons, as the bare bands' conductivity masses, averaged over each edge's carriers at 300 K", "program": "The DFT code and BoltzTraP2 26.3.1", "known_error": "We have no test on magnets or on bands as narrow as its electrons', whose masses depend strongly on the functional, and whose real carriers often hop as small polarons."}, "notes": ["A carrier's mass is the harmonic mean over directions.", "The distance to the next band is the least at one k-point, among the states within 0.1 eV of the edge.", "The masses are averaged over magnetic domains.", "The moments are held in their order, which a real crystal may have lost at 300 K. Another order, even of nearly the same energy, can halve or double a heavy mass.", "The remaining notes are on the crystal's structure and ground state.", "r²SCAN can choose the wrong magnetic order, or give one to a crystal that really has none."], "caution": "Some of these results are doubtful; see the notes after them.", "structure": {"origin_choice": 2, "cell": {"a": 4.001, "b": 9.381, "c": 3.184}, "sites": [["Cu", "4e", 0.25, 0.5867, 0.1652], ["Mg", "2a", 0.25, 0.25, 0.3809], ["O", "2b", 0.25, 0.75, 0.5238], ["O", "4e", 0.25, 0.0969, 0.8892]], "relaxed_in": "r²SCAN", "starting_structure": "a measured one from the Crystallography Open Database"}, "values": {"electron_mass_mₑ": 4.2, "electron_masses_by_direction_mₑ": {"along a": 2.3, "along b": 5.0, "along c": 12}, "electron_density_of_states_mass_mₑ": 9.4, "effective_density_of_conduction_states_at_300_K_per_cm3": 7.3e+20, "distance_to_the_next_conduction_band_of_its_spin_eV": 0.0, "hole_mass_mₑ": 1.6, "hole_masses_by_direction_mₑ": {"along a": 0.54, "along b": 15, "along c": 39}, "hole_density_of_states_mass_mₑ": 8.4, "effective_density_of_valence_states_at_300_K_per_cm3": 6.2e+20, "distance_to_the_next_valence_band_of_its_spin_eV": 0.0}, "ground_state": {"method": "r²SCAN", "program": "dft", "energy_above_hull_meV_per_atom": 35, "magnetic_order": "antiferromagnetic"}, "notes_on_the_results": {"notes": ["The gap of these bands, 1.33 eV, is well under HSE06's, 3.58, but HSE06 can overstate the gaps of such compounds, so either may be the nearer.", "The magnetic cell is twice as large as the crystal's primitive cell. That folds the bands, so the next band can be the same one, brought from another wavevector.", "A check of the slopes at some points suggests that the interpolation makes the electrons about 10% too heavy.", "The remaining notes are on the crystal's structure and ground state.", "Without a U, the gap in r²SCAN of a compound with moments on an open d shell can be several times too narrow."]}, "run_times": {"this_property": ["r²SCAN single point with band energies, 6 runs (24 atoms, 168 k-points, spin-polarised): from 30 s (bands at 1 k-point) to 2.2 min (bands at 320 k-points) on 16 vCPUs, summing to 9.4 min.", "BoltzTraP2, band interpolation and Boltzmann transport (24 atoms, 18 bands, 579 irreducible k-points): 10 s on 4 vCPUs (Intel Xeon).", "Together these used 2.5 vCPU-hours."]}}